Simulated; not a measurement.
{"formula": "MgPd2Zn2", "space_group": "P4/mbm", "property": "orbital make-up of the electronic states", "method": {"name": "r²SCAN, with Löwdin's projections of the states", "program": "our DFT code", "known_error": "In our tests on 61 crystals, our DFT code and VASP agreed within 0.05 eV on a centre and 1 point on a share nine times in ten, but another choice of orbitals often changes a share by 10 to 60% of itself, and typically moves a centre by 0.1 eV, or by 0.3 for an early metal's d and 0.7 for a metal's p."}, "notes": ["Our DFT code projects the states on free atoms' orbitals, made orthogonal by Löwdin's method, and our own script averages over energy, so counts and shares are approximate.", "A shell's centre is the mean energy of the middle 80% of its filled states, over all its element's atoms, and its marks are the means around their 10% and 90% points. Its count includes its share of the bonds, so a formally empty shell has one too.", "In our tests against measurement (in arXiv:1505.05245 and arXiv:2007.11150), r²SCAN put the d states of Zn and Cd 1.6 to 3.2 eV too high.", "Energies are from the Fermi level, and states are counted down to −12 eV, or −17 for Zn 3d. A shell may have gaps between its marks, so its centre is a mean and needn't be a level. Weight in a distant band can pull a mark far out, and the centre too.", "Densities of states are of both spins, and are converged to about 5%, except beside narrow peaks and in dips. Those at the Fermi level are averaged over about 0.1 eV, so beside a steep edge they take in its tail."], "caution": "Some of these results are doubtful; see the notes after them.", "values": {"filled_shells": {"Pd 4d": {"electrons_per_atom": 9.6, "centre_eV": -3.32, "lower_mark_eV": -5.2, "upper_mark_eV": -2.2}, "Zn 3d": {"electrons_per_atom": 10.0, "centre_eV": -7.47, "lower_mark_eV": -7.9, "upper_mark_eV": -6.8}}, "states_at_the_fermi_level_per_eV_per_atom": 0.35, "mean_states_per_eV_per_atom_in_ranges_from_the_fermi_level": {"−1.5 to 0 eV": 0.28, "−0.3 to 0 eV": 0.31, "0 to 0.3 eV": 0.41, "0 to 1.5 eV": 0.27}, "shares_at_the_fermi_level_percent": {"Pd 4d": 20, "Zn 3d": 1, "the rest": 79}, "states_at_the_fermi_level_per_eV_per_atom_of_its_element": {"Pd 4d": 0.18, "Zn 3d": 0.006}}, "structure": {"cell": {"a": 7.233, "c": 2.913}, "sites": [["Mg", "2a", 0, 0, 0], ["Pd", "4h", 0.1726, 0.6726, 0.5], ["Zn", "4g", 0.3752, 0.8752, 0]], "relaxed_in": "r²SCAN", "starting_structure": "a calculated one from the Alexandria database"}, "ground_state": {"method": "r²SCAN", "program": "our DFT code", "energy_above_hull_meV_per_atom": 48, "magnetic_order": "none"}, "notes_on_the_results": {"notes": ["Within 1.5 eV of the Fermi level the density of states, per eV and atom and averaged over about 0.1 eV, is highest (0.43) at +0.15 eV. Within 1.5 eV of the Fermi level it is lowest (0.19) at +1.35 eV.", "The rest of the states lies in shells that aren't named, such as most elements' outer s, or in no orbital, as between the atoms. At the Fermi level it is so large that the named shells are a poor description. Most metals' empty p shells aren't projected on, so their neighbours' counts and shares take in part of that weight."]}, "run_times": {"this_property": ["Our DFT code, r²SCAN single point with density of states (10 atoms, 300 k-points, 1,782-point k-mesh for the density of states): 17 s on 16 vCPUs (AMD EPYC)."]}}